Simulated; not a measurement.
{"formula": "NaInGeSe4", "space_group": "I-4", "property": "band gap", "method": {"name": "HSE06, without phonons or spin–orbit coupling, but for the values that name the coupling", "program": "dft", "known_error": "In our tests on 150 semiconductors to which it gave 1 to 4 eV, HSE06 missed the measured gap by 0.3 eV on average, and was up to about 1 eV too narrow in ionic ones."}, "notes": ["In our tests on 16 gaps under 4 eV, HSE06 with the coupling was 0.2 eV narrower than measured on average, and it can be 1 eV narrower in an ionic crystal."], "values": {"band_gap_eV": 2.69, "gap_type": "direct", "valence_top_at": "Γ", "conduction_bottom_at": "Γ", "least_direct_gap_eV": 2.69, "band_gap_with_spin_orbit_eV": 2.61}, "structure": {"cell": {"a": 6.49, "c": 9.147}, "sites": [["Na", "2a", 0, 0, 0], ["In", "2c", 0, 0.5, 0.25], ["Ge", "2b", 0, 0, 0.5], ["Se", "8g", 0.2025, 0.2245, 0.6429]], "relaxed_in": "r²SCAN+rVV10", "starting_structure": "a calculated one, made by putting other elements into a structure from the Materials Project or the Crystallography Open Database and relaxing it with the learned potential PET-OMat"}, "ground_state": {"method": "r²SCAN+rVV10", "program": "dft", "energy_above_hull_meV_per_atom": 14, "band_gap_eV": 2.2, "magnetic_order": "none"}, "notes_on_the_results": {"notes": ["The gap with spin–orbit coupling is HSE06's, less the 0.08 eV that the coupling takes from the gap in r²SCAN on this structure."]}, "run_times": {"this_property": ["HSE06 single point with band energies (7 atoms, 4×4×4 k-mesh, bands at 3 k-points): 14 s on 16 vCPUs (AMD EPYC 9R45).", "r²SCAN single point, 2 runs (7 atoms): 12 s (192 k-points) and 13 s (4×4×4 k-mesh) on 4 vCPUs (Intel Xeon).", "r²SCAN single point with band energies, 2 runs (7 atoms, 4×4×4 k-mesh): 12 s (bands at 75 k-points) and 12 s (bands at 3 k-points) on 4 vCPUs.", "r²SCAN+SOC single point with band energies (7 atoms, 4×4×4 k-mesh, with a search for the band edges over many further k-points): 21 s on 16 vCPUs (Intel Xeon).", "Together these used 13 vCPU-minutes.", "Of these, the runs added for a study of the band edges with spin–orbit coupling (methods run: r²SCAN, r²SCAN+SOC) used 8.9 vCPU-minutes.", "A calculation may also rest on runs that weren't added for it."]}}